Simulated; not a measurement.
{"formula": "Bi4Ge3O12", "space_group": "I-43d", "property": "point defect", "of": {"defect": "Pm on Bi's site"}, "method": {"name": "r²SCAN supercell at one k-point, searched from several starting structures in PBEsol, corrected for its size, and set against HSE06's band edges, with the 4f electrons of Pm held in the core, as many as Pm³⁺ has", "program": "VASP 6.6.1, with our DFT code for the band edges and the permittivity, and pydefect 0.10.1 for the correction", "known_error": "This sort of defect wasn't checked systematically, but donors' levels deeper than 0.1 eV were 0.4 eV from measured ones on average, and anion vacancies' 0.6 eV; any level at which the 4f shell of Pm gains or loses an electron is missing, and so is any charge that needs one; formation energies were 0.5 eV off for Schottky and Frenkel pairs, nearly all in halides, and a like calculation of neutral oxygen vacancies was 0.8 eV off."}, "notes": ["Charges from +2 to −2 were calculated, in a supercell of 76 atoms whose images lie 10.5 Å apart. There, at one k-point, VASP relaxed 14 defect structures with PBEsol, and then, with r²SCAN, the best at each charge that the defect held. A relaxation stops, often at its first step in the second functional, once it is predicted to gain under 4 meV more in the first or 8 meV in the second, and that gain is counted. One that runs out of steps may have up to 50 meV left. The size correction (after Kumagai and Oba) uses a static permittivity of 15.5.", "The 4f electrons of Pm are held in the core, so any band edge, level or trapping that they would bring is left out.", "O₂ is taken as no richer than at 1000 K and 1 bar, and all else is at 0 K.", "An electron that might trap itself beside it wasn't sought. Only the nearest neighbours are listed, so longer bonds may be left out. In such a compound of Bi, HSE06's gap may be too wide as well as too narrow, and the levels' depths err with it. The edges' error also passes into the formation energies of charged states, and of those with a shallow or localised carrier.", "The remaining notes are on the crystal's structure and ground state.", "With spin–orbit coupling a gap in r²SCAN is usually too narrow, so it needn't be nearer the real one than the gap without."], "caution": "Some of these results are doubtful; see the notes after them.", "values": {"host_band_gap_eV": 4.96, "stable_charges": [0], "transition_levels": [], "formation_energy_with_fermi_level_at_valence_band_top_eV": {"0": 0.31}, "formation_energy_with_fermi_level_in_mid_gap_eV": 0.31, "growth_for_these_energies": {"favours_the_defect": "most", "chemical_potentials_from_elements_at_0_K_eV": {"Pm": -7.88, "Bi": -1.62}, "in_equilibrium_with": ["solid Bi₁₂GeO₂₀ from the Materials Project", "solid Pm₂Ge₂O₇ (structure by analogy)"]}}, "structure": {"cell": {"a": 10.543}, "sites": [["Bi", "16c", 0.0865, 0.0865, 0.0865], ["Ge", "12a", 0.375, 0, 0.25], ["O", "48e", 0.0383, 0.1238, 0.6804]], "relaxed_in": "r²SCAN", "starting_structure": "a measured one from the Crystallography Open Database"}, "ground_state": {"method": "r²SCAN", "program": "our DFT code", "energy_above_hull_meV_per_atom": 0, "magnetic_order": "none"}, "notes_on_the_results": {"notes": ["Aligned by the mean electrostatic potential, HSE06's valence-band top lies 0.51 eV below r²SCAN's, and its conduction-band bottom 0.27 eV above r²SCAN's, whose gap is 4.17 eV with the supercell's settings. These values leave out spin–orbit coupling, which narrows the ground state's gap by 0.47 eV. Unless it is said below, a deep level stays put while those edges move, so its depth changes by that edge's shift.", "At a charge of 0, it has 6 O at 2.30 to 2.48 Å, where Bi had 6 O at 2.18 to 2.61 Å. At a charge of +1 the defect has the localised hole. 71% of its orbital is on one O. The O's bond to Ge, of 1.76 Å, lengthens by 0.06 Å, its bond to Pm, of 2.30 Å, lengthens by 0.17 Å, and its bond to Bi, of 2.50 Å, lengthens by 0.21 Å.", "At a charge of +2 it or the atoms near it can rearrange, but the best such structure that was found misses being stable by 0.41 eV where it comes nearest: it has 8 O at 2.31 to 2.76 Å, where Bi had 6 O at 2.18 to 2.61 Å, and lies 0.6 Å off the site, and one O atom has moved 1.2 Å off its site.", "The following capture's numbers are only for information, and aren't settled, since the energy of one of its two charges isn't. At a charge of +1 the defect can capture an electron from the conduction-band bottom, which frees 4.58 eV. The atoms then move, by 3.7 amu^½ Å in mass-weighted distance, and give 1.01 eV to phonons, so the emission peaks at 3.58 eV. Of that relaxation, 0.30 eV is the correction for the cell's size, mostly for the ions' polarisation beyond it. The motion and its forces are only those within the cell. By the forces that set off that motion, the phonons' mean energy is 50 meV, and so the Huang–Rhys factor is 20. That makes the band 0.53 eV wide at half its height in the cold, and 0.61 eV at 300 K. The two states' parabolas cross 3.2 eV up, which is the classical barrier to capture without light. Any error in HSE06's gap passes into these energies.", "A hole traps itself beside it by 0.37 eV, and in the perfect crystal by 0.36 eV, so the defect hardly binds it, and the energy and levels at a charge of +1 aren't counted.", "These numbers aren't settled, and are only for information. With the Fermi level at the valence-band top, the formation energy came out at 0.35 eV at a charge of +2 and −0.06 eV at +1. A localised carrier's energy is from an orbital of the distorted cell without it, and moves with its band edge from r²SCAN to HSE06. Counted from the valence-band top, the runs put the level (+1/0) at 0.37 eV.", "The remaining notes are on the crystal's structure and ground state.", "The ground state's band edges weren't searched for again with spin–orbit coupling, so its gap with that may be too wide.", "Without spin–orbit coupling, a wide gap in r²SCAN of an oxide of Bi is typically within about 10% of the measured edge of absorption."]}, "run_times": {"this_property": ["Our DFT code, HSE06 single point with band energies (38 atoms, 2×2×2 k-mesh, bands at 2 k-points): 2.6 min on 16 vCPUs (Intel Xeon).", "Our DFT code, r²SCAN single point with band energies (38 atoms, 32 k-points, bands at 4 k-points): 48 s on 4 vCPUs (Intel Xeon).", "Our DFT code, r²SCAN DFPT Γ-point phonons, permittivity and Born charges with their ground state (38 atoms, 3×3×3 k-mesh): 12 min on 16 vCPUs (Intel Xeon).", "pydefect, finite-size charge corrections, 18 runs: 2 to 6 s each on 4 vCPUs, summing to 49 s.", "Its runs, timed or not, include those on the perfect crystal, and any on an element, but not those behind its hull of competing phases."]}}